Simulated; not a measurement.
{"formula": "KCuUS3", "space_group": "Cmcm", "property": "Bader charges", "method": {"name": "r²SCAN, with Bader's analysis of the density", "program": "our DFT code", "known_error": "In our tests on over 100 crystals, our DFT code's and VASP's mean charges of an element differed by 0.01 e in the median, and by about 0.3 e at most, in perchlorates, where our DFT code's match a calculation with all the electrons."}, "notes": ["A Bader charge is not an oxidation state: in a salt it's usually smaller, and in an alloy it also counts how the atoms share the space.", "Our own script averages the atoms' charges, and gives any maximum of the density on a bond between two like atoms of a non-metal or metalloid to those atoms.", "The values leave out spin–orbit coupling.", "The remaining notes are on the crystal's structure and ground state.", "A partly filled 5f shell has several states in r²SCAN, and a calculation can end in one that is up to 0.1 eV per atom above the lowest, with another gap and another ranking of the magnetic orders.", "The ground state's moments on uranium are the spins alone, without the orbital moments that spin–orbit coupling brings. The real moments on uranium, and their order, may be quite different, or they may vanish.", "r²SCAN puts the filled 5f levels of uranium too high and the empty ones too low, so the real gap may be much wider than r²SCAN's.", "With spin–orbit coupling a gap in r²SCAN is usually too narrow, so it needn't be nearer the real one than the gap without.", "r²SCAN can choose the wrong magnetic order, or give one to a crystal that really has none."], "caution": "The crystal's structure or ground state is in some doubt; see the notes after the results.", "structure": {"cell": {"a": 3.978, "b": 13.945, "c": 10.383}, "sites": [["K", "4c", 0, 0.2572, 0.25], ["Cu", "4c", 0, 0.5341, 0.25], ["U", "4a", 0, 0, 0], ["S", "4c", 0, 0.9396, 0.25], ["S", "8f", 0, 0.3754, 0.5659]], "relaxed_in": "r²SCAN", "starting_structure": "a measured one from the Crystallography Open Database"}, "values": {"mean_charges_e": {"K": 0.84, "Cu": 0.45, "U": 2.08, "S": -1.12}, "mean_basin_volumes_Å3": {"K": 21.3, "Cu": 13.3, "U": 19.4, "S": 30.0}}, "ground_state": {"method": "r²SCAN", "program": "our DFT code", "energy_above_hull_meV_per_atom": 0, "magnetic_order": "ferromagnetic", "kind_of_order_is_decided_in_this_method": false}, "notes_on_the_results": {"notes": ["The remaining notes are on the crystal's structure and ground state.", "The magnetic order is undecided, since the states that were compared may fill their orbitals differently."]}, "run_times": {"this_property": ["Our DFT code, r²SCAN single point with Bader charges (12 atoms, 320 k-points, spin-polarised): 3.7 min on 16 vCPUs (AMD EPYC)."]}}